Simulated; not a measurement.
{"material": "amorphous SiO₂/largely crystalline HfO₂ with an oxide layer of 75% Nb and 25% Mg", "family": "dipole layers between amorphous silica and largely crystalline hafnia", "design": {"dopant": "Mg", "codopant": "Nb", "share": 75}, "added_cations_1e14_per_cm2": {"Mg": 1.81, "Nb": 5.44}, "method": "Learned potentials made this structure. NEP89 quenched the two films, and PET-MAD relaxed them, and then, with every mass set to 25 u, melted the middle of the stack at 5000 K, held it at 3200 K for 4.5 ps, cooled it to 1400 K in 9 ps and then to 100 K, and relaxed it. r²SCAN at 500 eV (PAW, Γ point, dipole correction) then relaxed it for up to 12 steps, towards 0.12 eV/Å. Atoms tagged 0 stayed where the potentials put them, and those tagged 2 moved as one body. The undoped stacks' and crystalline oxides' values were calculated beforehand in the DFT code, with the same PAW files. A threshold shift is the vacuum step of a blank, which is the same stack with a layer of HfO₂, less this stack's.", "check_against_measurements": "This method missed its check: for six elements, differences between mean shifts were 0.32 V off, where 0.25 was allowed and predicting no change gives 0.44. That supports a large change's direction, and not its size. The other quantities are unchecked. No measured shift was compared for Nb.", "limits": "There is no silicon channel, gate metal or fixed charge, and the layer was put at the interface by hand. The potentials have no explicit long-range electrostatics. PET-MAD's energies favour large dipoles more than r²SCAN's do, so it probably exaggerates differences between layers. The slab's free faces can set its gap. The melt's height is fixed by an assumed volume for each oxide, which the added thickness mostly repeats.", "note": "This is one small glass. Its step scatters from glass to glass by 0.6 to 1.2 V, depending on the layer, so only the mean of many is a prediction. A state's shares are as the DFT code divides it among the atoms, and another division would give other shares.", "zero_of_the_shifts": "The blank only adds HfO₂ to HfO₂, which should shift nothing, yet its vacuum step lies 0.26 ± 0.05 V from that of the stack with no layer, for an unknown cause. So the zero of these shifts is unsure by about that much, and those from the blank were mostly more negative than the measured ones. This layer's mean shift is negative from the blank and positive from the stack with no layer, so the calculation doesn't show which way it moves a threshold.", "threshold_shift_of_all_cells_V": {"mean": -0.23, "standard_error": 0.07, "cells": 128, "mean_from_the_stack_with_no_layer": 0.035}, "r2SCAN": {"vacuum_step_hafnia_less_silica_eV": 0.415, "slab_gap_eV": 2.828, "highest_filled_state_shares": {"Si": 0.0, "O": 0.95, "Hf": 0.05, "Nb": 0.0, "Mg": 0.0}, "lowest_empty_state_shares": {"Si": 0.01, "O": 0.31, "Hf": 0.03, "Nb": 0.64, "Mg": 0.0}, "threshold_shift_V": -0.811, "largest_force_left_eV_per_angstrom": 0.397, "dopants": {"Mg": {"effective_coordination_number": 4.23, "oxygen_bond_angstrom": 2.047, "share_of_its_oxygens_on_Si": 0.44, "share_of_its_oxygens_on_Hf": 0.67}, "Nb": {"effective_coordination_number": 4.77, "oxygen_bond_angstrom": 1.922, "share_of_its_oxygens_on_Si": 0.33, "share_of_its_oxygens_on_Hf": 0.56}}, "Si_O_Si_bridges": 40, "oxygens_on_one_Si": 16, "O_O_bonds": 0}, "structure_from_the_learned_potentials": {"cell_angstrom": [10.5, 10.5, 30.0], "elements": "Si O O Si Si Si Si O O Si Si O Si O O O O O O Si O O Si O O O O Si O Si O Si O O O O O O Si O O O Si O Si O Si Si O Si O Si Si O O Si O O O O O O O Si O Si O O O O O O O O O O Hf O O O O O O Hf Hf O Hf Hf Hf Hf O Hf O O Hf Hf Hf O O O O O O Hf Hf O O O O O O O Hf O O Hf O O O O O Hf O Hf O O O O O O O Hf O Hf O Hf Hf O O O Hf O Hf Hf O O O O Nb Nb Nb O Nb O O O Mg O Nb Mg O O O O O Nb O O O", "tags": "1110011111001010100011011001101010001010101110000111001010011011011101011112112112111111121112112111212211211121221112212111221212211211211122111111111111111111111111111", "positions_angstrom": [[9.771, 0.575, 18.894], [3.981, 4.32, 10.425], [8.476, 9.215, 14.138], [3.596, 3.694, 6.487], [5.059, 10.08, 8.307], [8.775, 4.126, 11.449], [7.702, 5.337, 15.748], [10.387, 9.185, 12.093], [10.049, 1.211, 12.047], [2.028, 5.71, 12.843], [6.963, 6.134, 8.074], [6.933, 4.547, 8.365], [0.184, 10.49, 11.131], [4.485, 0.013, 5.097], [8.445, 5.696, 11.39], [4.47, 0.942, 7.611], [2.346, 7.339, 12.953], [0.477, 1.61, 7.754], [4.698, 9.013, 7.159], [1.615, 8.083, 6.946], [6.389, 5.706, 16.656], [10.431, 5.944, 9.177], [4.222, 6.594, 6.44], [0.038, 1.941, 14.528], [7.543, 3.364, 10.758], [10.227, 4.294, 7.096], [6.672, 10.283, 8.473], [3.318, 0.386, 10.572], [3.503, 5.018, 12.871], [5.058, 1.201, 6.094], [9.178, 3.612, 12.92], [3.952, 9.093, 5.695], [10.05, 10.49, 9.634], [4.401, 7.62, 5.159], [2.312, 8.982, 5.737], [0.42, 6.954, 6.873], [10.019, 7.108, 14.173], [8.428, 6.353, 7.372], [4.16, 3.057, 9.437], [5.656, 6.439, 7.182], [1.248, 5.244, 14.188], [4.059, 3.789, 8.035], [4.268, 1.709, 12.943], [3.191, 1.844, 9.879], [7.067, 3.17, 9.223], [4.502, 2.638, 5.643], [7.608, 0.792, 7.575], [0.862, 3.185, 7.571], [8.03, 2.126, 8.446], [7.05, 6.47, 11.097], [4.216, 0.462, 11.926], [0.655, 4.776, 10.052], [9.959, 5.845, 7.612], [2.048, 3.235, 6.471], [7.204, 7.819, 11.971], [10.395, 0.1, 8.008], [6.857, 6.858, 9.534], [1.39, 3.783, 8.998], [3.802, 5.15, 5.839], [4.16, 9.848, 9.632], [5.056, 2.955, 12.285], [8.996, 0.065, 7.145], [3.991, 6.384, 15.21], [4.643, 4.489, 11.878], [0.916, 9.347, 7.747], [9.427, 2.054, 13.302], [5.655, 2.447, 9.462], [1.57, 7.838, 15.335], [6.688, 1.162, 6.258], [1.378, 5.382, 11.372], [2.917, 7.122, 7.355], [10.024, 3.751, 10.538], [8.316, 8.486, 17.832], [9.706, 1.999, 19.67], [1.979, 2.36, 18.497], [6.705, 0.332, 24.903], [0.464, 6.037, 15.888], [4.85, 1.28, 14.394], [8.635, 6.108, 23.263], [2.542, 3.137, 15.677], [2.626, 0.701, 16.394], [9.899, 4.068, 22.522], [0.534, 7.696, 17.697], [7.763, 4.751, 19.85], [5.102, 6.59, 20.478], [3.308, 5.592, 20.019], [8.267, 9.769, 16.274], [2.396, 7.077, 18.918], [0.217, 2.487, 21.456], [5.232, 5.908, 23.773], [9.072, 7.717, 21.183], [5.488, 2.44, 21.977], [7.242, 6.532, 19.211], [3.545, 9.5, 23.731], [6.384, 7.565, 17.679], [10.392, 6.01, 21.87], [7.571, 7.686, 22.557], [3.822, 10.407, 20.84], [2.684, 2.105, 13.188], [1.371, 0.791, 20.816], [6.617, 4.91, 24.747], [7.996, 3.699, 15.718], [0.337, 7.609, 23.027], [5.465, 9.951, 23.713], [5.685, 10.258, 20.101], [6.282, 8.462, 20.83], [7.379, 2.775, 22.814], [6.35, 6.088, 22.036], [3.982, 2.67, 20.556], [3.775, 7.563, 21.574], [1.957, 2.572, 22.648], [0.693, 0.139, 18.187], [2.709, 0.643, 22.476], [6.03, 7.979, 23.883], [6.801, 8.26, 15.806], [1.615, 9.364, 16.702], [5.889, 9.595, 18.055], [6.35, 0.364, 22.096], [4.591, 4.195, 22.75], [6.365, 1.69, 20.101], [3.478, 6.64, 24.275], [2.806, 4.18, 21.474], [0.935, 7.483, 20.256], [4.868, 0.253, 16.641], [8.514, 9.366, 23.174], [9.858, 0.9, 22.618], [4.399, 1.01, 18.502], [8.87, 2.496, 24.853], [5.712, 2.296, 16.793], [1.806, 5.734, 22.241], [4.425, 1.386, 23.3], [9.583, 7.609, 19.183], [0.245, 4.067, 16.87], [8.147, 1.024, 23.734], [9.003, 6.024, 16.405], [10.146, 9.424, 21.973], [8.271, 4.151, 23.948], [1.144, 3.891, 20.443], [4.614, 7.231, 18.582], [4.032, 4.093, 17.741], [2.428, 7.767, 23.031], [1.424, 9.698, 22.779], [2.514, 0.55, 19.223], [5.375, 2.932, 18.783], [7.512, 3.576, 18.392], [5.219, 8.359, 13.645], [6.702, 0.367, 15.746], [3.784, 9.089, 15.951], [2.114, 3.76, 17.382], [3.542, 7.881, 14.441], [6.584, 2.375, 15.043], [8.806, 0.849, 17.57], [1.863, 1.491, 14.742], [1.701, 10.14, 14.181], [5.809, 4.447, 20.19], [5.847, 5.564, 11.728], [4.719, 4.78, 16.025], [5.657, 3.838, 14.593], [0.046, 8.792, 13.955], [9.089, 2.974, 17.336], [7.39, 6.09, 14.292], [9.584, 5.613, 19.893], [2.692, 9.106, 18.461], [7.982, 1.61, 13.873], [1.802, 10.473, 10.938], [7.065, 7.904, 13.867], [2.064, 5.791, 17.337], [10.254, 9.7, 15.756], [9.507, 9.795, 19.905]]}, "structure_after_r2SCAN": {"cell_angstrom": [10.5, 10.5, 30.0], "elements": "Si O O Si Si Si Si O O Si Si O Si O O O O O O Si O O Si O O O O Si O Si O Si O O O O O O Si O O O Si O Si O Si Si O Si O Si Si O O Si O O O O O O O Si O Si O O O O O O O O O O Hf O O O O O O Hf Hf O Hf Hf Hf Hf O Hf O O Hf Hf Hf O O O O O O Hf Hf O O O O O O O Hf O O Hf O O O O O Hf O Hf O O O O O O O Hf O Hf O Hf Hf O O O Hf O Hf Hf O O O O Nb Nb Nb O Nb O O O Mg O Nb Mg O O O O O Nb O O O", "tags": "1110011111001010100011011001101010001010101110000111001010011011011101011112112112111111121112112111212211211121221112212111221212211211211122111111111111111111111111111", "positions_angstrom": [[9.621, 0.912, 18.707], [3.987, 4.329, 10.436], [8.323, 9.414, 13.999], [3.596, 3.694, 6.487], [5.059, 10.08, 8.307], [8.775, 4.173, 11.466], [7.66, 5.645, 15.783], [10.384, 9.29, 12.064], [10.071, 1.306, 12.116], [2.081, 5.846, 12.792], [6.963, 6.134, 8.074], [6.933, 4.547, 8.365], [0.194, 10.609, 11.144], [4.485, 0.013, 5.097], [8.446, 5.738, 11.357], [4.47, 0.942, 7.611], [2.44, 7.456, 12.856], [0.477, 1.61, 7.754], [4.698, 9.013, 7.159], [1.615, 8.083, 6.946], [6.297, 5.964, 16.607], [10.415, 5.924, 9.176], [4.222, 6.594, 6.44], [0.285, 2.386, 14.459], [7.597, 3.382, 10.723], [10.227, 4.294, 7.096], [6.672, 10.283, 8.473], [3.328, 0.412, 10.571], [3.534, 5.085, 12.888], [5.058, 1.201, 6.094], [8.994, 3.657, 12.968], [3.952, 9.093, 5.695], [10.062, 10.568, 9.642], [4.401, 7.62, 5.159], [2.312, 8.982, 5.737], [0.42, 6.954, 6.873], [9.893, 7.304, 14.11], [8.428, 6.353, 7.372], [4.172, 3.073, 9.444], [5.656, 6.439, 7.182], [1.214, 5.486, 14.107], [4.059, 3.789, 8.035], [4.126, 1.821, 12.885], [3.205, 1.856, 9.853], [7.076, 3.177, 9.219], [4.502, 2.638, 5.643], [7.608, 0.792, 7.575], [0.862, 3.185, 7.571], [8.03, 2.126, 8.446], [7.048, 6.508, 11.078], [4.219, 0.522, 11.931], [0.7, 4.805, 10.066], [9.959, 5.845, 7.612], [2.048, 3.235, 6.471], [7.159, 7.877, 11.906], [10.395, 0.1, 8.008], [6.847, 6.878, 9.51], [1.39, 3.783, 8.998], [3.802, 5.15, 5.839], [4.166, 9.861, 9.64], [5.082, 2.989, 12.309], [8.996, 0.065, 7.145], [3.941, 6.605, 15.189], [4.656, 4.523, 11.886], [0.916, 9.347, 7.747], [9.564, 2.197, 13.406], [5.665, 2.46, 9.474], [1.465, 8.123, 15.192], [6.688, 1.162, 6.258], [1.482, 5.496, 11.301], [2.917, 7.122, 7.355], [10.12, 3.803, 10.696], [8.149, 8.744, 17.716], [9.591, 2.374, 19.423], [1.878, 2.798, 18.434], [6.5, 0.718, 24.767], [0.397, 6.314, 15.796], [4.22, 1.458, 14.476], [8.43, 6.494, 23.127], [2.625, 3.52, 15.577], [2.579, 1.05, 16.468], [9.694, 4.454, 22.386], [0.463, 8.058, 17.584], [7.52, 5.196, 20.008], [4.897, 6.905, 20.353], [3.112, 5.934, 19.861], [8.046, 10.073, 16.144], [2.251, 7.494, 18.792], [0.035, 2.856, 21.323], [5.027, 6.294, 23.637], [8.877, 8.11, 21.04], [5.278, 2.834, 21.851], [6.856, 6.833, 19.197], [3.34, 9.886, 23.595], [6.193, 7.874, 17.593], [10.196, 6.396, 21.746], [7.366, 8.072, 22.421], [3.637, 10.749, 20.711], [2.559, 2.31, 12.882], [1.202, 1.194, 20.661], [6.412, 5.296, 24.611], [8.026, 4.006, 15.855], [0.132, 7.995, 22.891], [5.26, 10.337, 23.577], [5.515, 10.621, 20.0], [6.084, 8.835, 20.752], [7.174, 3.161, 22.677], [6.213, 6.408, 21.882], [3.753, 2.981, 20.461], [3.629, 7.877, 21.5], [1.752, 2.957, 22.512], [0.546, 0.551, 17.991], [2.504, 1.029, 22.34], [5.825, 8.365, 23.747], [6.65, 8.507, 15.698], [1.47, 9.742, 16.545], [5.819, 9.931, 17.898], [6.145, 0.75, 21.96], [4.386, 4.581, 22.614], [6.232, 2.041, 20.022], [3.273, 7.026, 24.139], [2.601, 4.559, 21.344], [0.796, 7.882, 20.158], [4.692, 0.542, 16.544], [8.308, 9.752, 23.038], [9.652, 1.286, 22.482], [4.316, 1.356, 18.422], [8.664, 2.881, 24.716], [5.798, 2.548, 16.794], [1.6, 6.12, 22.104], [4.22, 1.772, 23.163], [9.495, 8.005, 19.051], [0.239, 4.399, 16.761], [7.942, 1.41, 23.598], [8.956, 6.348, 16.415], [9.946, 9.799, 21.855], [8.066, 4.537, 23.812], [0.904, 4.305, 20.334], [4.408, 7.656, 18.495], [4.03, 4.429, 17.607], [2.223, 8.153, 22.895], [1.218, 10.084, 22.643], [2.391, 0.949, 19.079], [5.309, 3.274, 18.717], [7.409, 4.014, 18.519], [5.138, 8.545, 13.532], [6.437, 0.623, 15.448], [3.678, 9.354, 15.855], [2.108, 4.148, 17.29], [3.487, 8.087, 14.386], [6.797, 2.631, 15.183], [8.574, 1.114, 17.444], [2.078, 1.832, 14.674], [1.536, 10.471, 14.343], [5.561, 4.726, 20.18], [5.865, 5.578, 11.703], [4.69, 4.929, 15.816], [5.776, 3.92, 14.499], [-0.106, 8.999, 13.943], [9.108, 3.461, 17.612], [7.343, 6.277, 14.283], [9.343, 6.04, 19.74], [2.548, 9.51, 18.33], [8.319, 1.643, 14.281], [1.808, 10.532, 10.938], [6.968, 8.079, 13.796], [1.996, 6.154, 17.236], [10.025, 9.854, 15.713], [9.387, 10.162, 19.749]]}, "run_times": ["melt and quench of 2 cells with the learned potential PET-MAD, 64 runs (169 atoms): 3,470 to 7,090 s each on 4 vCPUs (AMD EPYC, Intel Xeon).", "r²SCAN relaxation, 128 runs (169 atoms): 114 to 1,054 s each on 16 vCPUs (AMD EPYC, Intel Xeon).", "HSE06 single point, 4 runs (169 atoms): 475 to 845 s each on 16 vCPUs (AMD EPYC, Intel Xeon)."]}